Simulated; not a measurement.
{"formula": "Sr4RhTaO8", "space_group": "Cmmm", "property": "point defect", "of": {"defect": "Rh vacancy"}, "method": {"name": "r²SCAN supercell at one k-point, searched from several starting structures in PBEsol, corrected for its size, and set against HSE06's band edges", "program": "VASP 6.6.1, with our DFT code for the band edges and the permittivity, and pydefect 0.10.1 for the correction", "known_error": "This sort of defect wasn't checked systematically, but donors' levels deeper than 0.1 eV were 0.4 eV from measured ones on average, and anion vacancies' 0.6 eV, and localised holes were up to 0.8 eV too deep; formation energies were 0.5 eV off for Schottky and Frenkel pairs, nearly all in halides, and a like calculation of neutral oxygen vacancies was 0.8 eV off."}, "notes": ["Charges from +1 to −3 were calculated, in a supercell of 84 atoms whose images lie 11.1 Å apart. There, at one mean-value k-point, away from Γ, VASP relaxed 26 defect structures with PBEsol, and then, with r²SCAN, the best at each charge that the defect held. A relaxation stops, often at its first step in the second functional, once it is predicted to gain under 4 meV more in the first or 8 meV in the second, and that gain is counted. One that runs out of steps may have up to 50 meV left. The size correction (after Kumagai and Oba) uses a static permittivity of 13 to 21 by axis.", "Only the nearest neighbours are listed, so longer bonds may be left out. In such a compound of Rh and Ta, HSE06's gap may be too wide as well as too narrow, and the levels' depths err with it. The edges' error also passes into the formation energies of charged states, and of those with a shallow or localised carrier.", "The remaining notes are on the crystal's structure and ground state.", "In our tests on compounds of Rh, Ir, Pd, Pt or Au with oxygen or a halogen, the gap in r²SCAN was typically 30 to 50% narrower than HSE06's, which may itself be too wide."], "caution": "Some of these results are doubtful; see the notes after them.", "structure": {"cell": {"a": 5.574, "b": 12.697, "c": 5.568}, "sites": [["Sr", "4i", 0, 0.3524, 0], ["Sr", "4j", 0, 0.1453, 0.5], ["Rh", "2a", 0, 0, 0], ["Ta", "2c", 0.5, 0, 0.5], ["O", "4i", 0, 0.1642, 0], ["O", "4j", 0, 0.34, 0.5], ["O", "8o", 0.2529, 0, 0.2539]], "relaxed_in": "r²SCAN", "starting_structure": "a guess, made by putting other elements into another crystal's structure, and relaxing or resizing it with learned potentials"}, "values": {"host_band_gap_eV": 3.5, "stable_charges": [-1, -2, -3], "further_charges_may_be_stable": true, "transition_levels": [{"charges": "-1/-2", "above_valence_band_eV": null, "below_conduction_band_eV": null}, {"charges": "-2/-3", "above_valence_band_eV": 1.07, "below_conduction_band_eV": 2.43, "kind": "hole localised at the defect"}], "formation_energy_with_fermi_level_at_valence_band_top_eV": {"-1": null, "-2": 4.52, "-3": 5.59}, "formation_energy_with_fermi_level_in_mid_gap_eV": 0.34, "growth_for_these_energies": {"favours_the_defect": "most", "chemical_potentials_from_elements_at_0_K_eV": {"Rh": -1.6}, "in_equilibrium_with": ["O₂ gas at 1000 K and 1 bar", "solid Sr₆Ta₂O₁₁ (structure by analogy)", "solid Sr₄RhO₆ from the Materials Project"]}, "opposite_growth": {"chemical_potentials_from_elements_at_0_K_eV": {"Rh": 0.0}, "in_equilibrium_with": ["elemental Rh"], "adds_to_formation_energy_eV": 1.6}, "unpaired_electrons": {"-2": 1, "-3": 0}, "capture_of_a_carrier": {"charge_before": -2, "captures": "electron", "zero_phonon_line_eV": 2.42, "relaxation_energy_eV": 0.67, "mean_phonon_energy_meV": 73, "huang_rhys_factor": 9.1, "classical_barrier_to_nonradiative_capture_eV": 1.16, "emission_peak_if_radiative_eV": 1.76, "emission_width_at_300_K_eV": 0.55}}, "ground_state": {"method": "r²SCAN", "program": "our DFT code", "energy_above_hull_meV_per_atom": 0, "magnetic_order": "none"}, "notes_on_the_results": {"notes": ["Aligned by the mean electrostatic potential, HSE06's valence-band top lies 0.96 eV below r²SCAN's, and its conduction-band bottom 0.68 eV above r²SCAN's, whose gap is 1.86 eV with the supercell's settings. These values leave out spin–orbit coupling, which hardly changes the ground state's gap. Unless it is said below, a deep level stays put while those edges move, so its depth changes by that edge's shift.", "The level (−1/−2) isn't given: a further hole may well be held like the one before it, but this method can't show how deeply. At the level (−2/−3) the hole is localised on a single Rh (one with 6 O neighbours). Its energy is taken from the orbital that it empties, in the distorted cell with that orbital filled, since r²SCAN would spread it out, and moves with the valence-band top from r²SCAN to HSE06. It isn't known whether the defect can turn positive.", "At a charge of −3, its 6 nearest O (at first 2.00 to 2.09 Å away) move by up to 0.3 Å outwards. At a charge of −2 the defect has the localised hole. 67% of its orbital is on one Rh, with 22% in all on two O nearby. The Rh's 6 bonds to O, of 1.99 to 2.08 Å, shorten by between 0.00 and 0.09 Å.", "At a charge of −1 it or the atoms near it can rearrange, but the best such structure that was found misses being stable by 0.72 eV where it comes nearest: one O atom nearby moves 1.2 Å, and then has 1 O at 1.51 Å, while one other O atom moves 0.7 Å.", "At a charge of −2 the defect can capture an electron from the conduction-band bottom, which frees 2.42 eV. The atoms then move, by 1.9 amu^½ Å in mass-weighted distance, and give 0.67 eV to phonons, so the emission peaks at 1.76 eV. Of that relaxation, 0.27 eV is the correction for the cell's size, mostly for the ions' polarisation beyond it. The motion and its forces are only those within the cell. By the forces that set off that motion, the phonons' mean energy is 73 meV, and so the Huang–Rhys factor is 9.1. That makes the band 0.52 eV wide at half its height in the cold, and 0.55 eV at 300 K. The two states' parabolas cross 1.2 eV up, which is the classical barrier to capture without light. Any error in HSE06's gap passes into these energies. Stiff modes rule the phonons' mean energy, so the Huang–Rhys factor is a lower bound. The electron is taken from its band's edge, though by this method it first traps itself in this crystal, by 0.29 eV, which would lower the zero-phonon line by as much. In our tests in GaN, this method's emission peaks were 0.15 to 0.9 eV too low.", "At a charge of +1 at least one starting structure didn't settle, or rearranged the whole cell, and is left out. At a charge of −1 or above, the vacancy's holes can bond the anions around it in many ways. So further starting structures brought those anions together, or moved one towards the empty site. The most promising new structures, if any, were also relaxed in r²SCAN, and count where it finds them clearly lower. A still lower one isn't ruled out.", "These further numbers aren't settled. By r²SCAN's own states, at +1, −1 and −3, without the trapped one, (−1/−3) lies 0.30 eV above the valence-band top.", "With the Fermi level at the valence-band top, Ta on Rh's site and a distant vacancy of Ta together cost 1.8 eV less, so there this vacancy may turn into such a pair. By this method a hole also traps itself in the perfect crystal, by 0.44 eV, so no more than the rest of its depth binds it to the defect. Whether a charge more positive than −1 is stable isn't known, since that turns on an energy that this method can't give.", "These numbers aren't settled, and are only for information. With the Fermi level at the valence-band top, the formation energy came out at 5.40 eV at a charge of +1, 4.18 eV or less at 0 and 4.27 eV or less at −1. A bound isn't a run's energy, but that of the next charge with a weakly bound carrier added.", "O₂ is taken as no richer than at 1000 K and 1 bar, and all else is at 0 K. With the Fermi level less than 1.63 eV below the conduction-band bottom its energy is below zero, so it would form until it had pushed the Fermi level back."]}, "run_times": {"this_property": ["Our DFT code, r²SCAN single point (14 atoms, 48 k-points): 13 s on 4 vCPUs (Intel Xeon).", "Our DFT code, HSE06 single point with band energies (14 atoms, 48 k-points, bands at 3 k-points): 2.2 min on 16 vCPUs (Intel Xeon).", "Our DFT code, r²SCAN single point with band energies (14 atoms, 162 k-points, bands at 4 k-points): 22 s on 4 vCPUs (Intel Xeon).", "Our DFT code, r²SCAN DFPT Γ-point phonons, permittivity and Born charges with their ground state (14 atoms, 96 k-points, further k-points of its own for the field's response): 52 s on 16 vCPUs (AMD EPYC).", "pydefect, finite-size charge corrections, 31 runs: 2 to 4 s each on 4 vCPUs, summing to 86 s.", "Its runs, timed or not, include those on the perfect crystal, and any on an element, but not those behind its hull of competing phases."]}}